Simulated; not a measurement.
{"guest": "Ru", "face": "ZrSi₂(021)", "about": "Ru in place of Si, from the face inwards. That bears on whether it gathers at the face of a growing film of ZrSi2, or is buried in it. The face was cut from the crystal with a = 3.70, b = 14.79, c = 3.67 Å, with Si outermost.", "method": "Plane-wave PAW DFT in VASP 6.6.1, with its usual datasets at 450 eV. rev-vdW-DF2 made the structures, from the proposals of the learned potential PET-MAD. RPBE, BEEF-vdW and r²SCAN+rVV10 are single points on those, with all lengths scaled to each one's own lattice. The face is an ideal one, in a small cell with no other defect, and energies are electronic unless they say otherwise. The slab is Zr16Si32, 12.2 Å thick with its lowest 16 atoms held, in a cell of 0.61 nm² by 25.7 Å. Its k-mesh is 3×3 for structures and 4×5 shifted for energies, which are extrapolated from a Gaussian smearing of 0.2 eV, and have a dipole correction. The slab's runs have no spin, and each state was tested for a magnet from one start in rev-vdW-DF2. Against rev-vdW-DF2's, lengths are +0.7% in RPBE, +0.0% in BEEF-vdW, -0.2% in r²SCAN+rVV10. The guest is counted from solid Ru, and the atom that it replaces from solid Si, which needn't be in equilibrium with this compound.", "search": "One Si atom was replaced in each of 4 of its planes, which belong to 2 unlike sublattices. Energies are compared within each. At each site, PET-MAD relaxed 32 starts up to 1.5 Å off the site, and DFT the lowest one or two that stayed within 2.4 Å of it and left the other atoms on theirs. Any structure in which whole planes of the film had slid was set aside, even if lower, since these values are for the unfaulted film. The guest may be lower between the atoms, on top of the face, or where a neighbour has filled the site, none of which is sought here, and nor is any barrier.", "known_errors": ["Our check against measurements, mostly quoted ones, had only lone atoms in pure metals, with no halogen and only two on a lattice site. It added the interstitials' zero-point energies. For the deepest H's energy against the enthalpy of solution in the bulk, in 14 cases (H), rev-vdW-DF2 was off by a mean 0.11 eV (24% of their mean size), and by 21% in the changes between them, which met our mark. The first figure is 42% in RPBE, 52% in BEEF-vdW and 23% in r²SCAN+rVV10. For the face's state against the deepest, beside the enthalpy of segregation, in 15 cases (C, S, Si and H), rev-vdW-DF2 was off by a mean 0.29 eV (23% of their mean size), and by 56% in the changes between them, which missed our mark. The first figure is 25% in RPBE, 25% in BEEF-vdW and 30% in r²SCAN+rVV10. Those on a lattice site were off by 0.70 eV (50%) and 0.75 eV (79%), against measurements that we had marked beforehand as weak.", "In random samples, the differences between a case's states and tops moved by a mean 0.01 eV (1% of their mean size) and at most 0.10 eV, in 174 cases, with two more k-points each way in rev-vdW-DF2. Lone atoms' formation energies then moved by a mean 0.01 eV (1% of their mean size) and at most 0.14 eV, in 171 cases. The Bader charges' grid wasn't tested.", "Our DFT code, a second code with its own datasets, differed on the energies between states and tops by a mean 0.02 eV (1% of their mean size) and at most 0.14 eV, in 122 cases, and in r²SCAN+rVV10 by a mean 0.02 eV (1% of their mean size) and at most 0.15 eV, in 122 cases. It didn't repeat the formation energies.", "On lattice sites, a larger slab moved those differences in rev-vdW-DF2 by a mean 0.11 eV (13% of their mean size) and at most 0.53 eV, in 18 cases, and the formation energies by a mean 0.09 eV (5% of their mean size) and at most 0.59 eV, in 20 cases.", "Between the atoms, a larger slab moved those differences in rev-vdW-DF2 by a mean 0.08 eV (4% of their mean size) and at most 0.37 eV, in 9 cases, and the formation energies by a mean 0.05 eV (4% of their mean size) and at most 0.20 eV, in 9 cases.", "With three times the starts, on the same potential, 1 of 119 states and 1 of 15 tops were new or over 0.05 eV lower."], "sites": [{"site_under_the_outermost_atoms_Å": 0.0, "sublattice": "A", "the_guest_lies": "in the site", "formation_energy_eV": {"rev-vdW-DF2": 1.66, "RPBE": 1.42, "BEEF-vdW": 1.38, "r²SCAN+rVV10": 1.72, "range": "0.34 eV, 22% of their mean size", "signs": "agree"}, "energy_over_that_at_5.6_Å_eV": {"rev-vdW-DF2": -0.13, "RPBE": -0.09, "BEEF-vdW": -0.27, "r²SCAN+rVV10": 0.06, "range": "0.33 eV, 240% of their mean size", "signs": "differ"}, "in_rev-vdW-DF2": {"move_off_the_site_Å": 0.03, "height_over_the_clean_face's_outermost_atoms_Å": 0.02, "nearest_neighbours_Å": {"Si": [2.34], "Zr": [2.73, 2.75, 2.83, 2.84]}, "bader_charge_e": -1.04, "largest_move_of_a_film_atom_Å": 0.07, "it_and_its_neighbours_Å": "Ru 0.00 0.00 0.02; Si -0.18 -0.05 -2.31; Zr -2.12 1.34 -1.06; Zr -1.34 -2.14 -1.07; Zr 1.29 2.15 -1.29; Zr 2.07 -1.42 -1.29"}}, {"site_under_the_outermost_atoms_Å": 0.4, "sublattice": "B", "the_guest_lies": "beside or over the vacancy, rather than in it", "formation_energy_eV": {"rev-vdW-DF2": -0.14, "RPBE": -0.46, "BEEF-vdW": -0.3, "r²SCAN+rVV10": -0.5, "range": "0.36 eV, 103% of their mean size", "signs": "agree"}, "energy_over_that_at_5.3_Å_eV": {"rev-vdW-DF2": -1.36, "RPBE": -1.33, "BEEF-vdW": -1.35, "r²SCAN+rVV10": -1.46, "range": "0.13 eV, 9% of their mean size", "signs": "agree"}, "in_rev-vdW-DF2": {"move_off_the_site_Å": 1.81, "height_over_the_clean_face's_outermost_atoms_Å": -2.22, "nearest_neighbours_Å": {"Si": [2.27, 2.27, 2.3, 2.31], "Zr": [2.9, 2.96, 2.96, 3.04, 3.05]}, "bader_charge_e": -1.67, "largest_move_of_a_film_atom_Å": 0.36, "it_and_its_neighbours_Å": "Ru 0.00 0.00 -2.22; Si 0.25 2.19 -1.67; Si 1.16 -1.88 -1.66; Si -1.97 -0.45 -3.32; Si 1.63 0.37 -3.81; Zr 2.60 0.60 -1.09; Zr -2.46 1.36 -1.29; Zr -1.64 -2.27 -1.26; Zr 0.05 -1.88 -4.61; Zr -0.77 1.73 -4.61"}}, {"site_under_the_outermost_atoms_Å": 5.3, "sublattice": "B", "the_guest_lies": "beside or over the vacancy, rather than in it", "formation_energy_eV": {"rev-vdW-DF2": 1.22, "RPBE": 0.88, "BEEF-vdW": 1.06, "r²SCAN+rVV10": 0.96, "range": "0.34 eV, 33% of their mean size", "signs": "agree"}, "in_rev-vdW-DF2": {"move_off_the_site_Å": 1.89, "height_over_the_clean_face's_outermost_atoms_Å": -3.4, "nearest_neighbours_Å": {"Si": [2.27, 2.27, 2.35, 2.39], "Zr": [2.87, 2.94, 2.94, 2.98, 2.98]}, "bader_charge_e": -1.55, "largest_move_of_a_film_atom_Å": 0.31, "it_and_its_neighbours_Å": "Ru 0.00 0.00 -3.40; Si -0.26 -2.22 -3.77; Si -1.18 1.90 -3.78; Si 2.01 0.46 -2.29; Si -1.69 -0.39 -1.75; Zr -2.56 -0.58 -4.57; Zr 1.60 2.27 -4.35; Zr 2.42 -1.37 -4.34; Zr -0.04 1.85 -1.07; Zr 0.77 -1.69 -1.06"}}, {"site_under_the_outermost_atoms_Å": 5.6, "sublattice": "A", "the_guest_lies": "beside or over the vacancy, rather than in it", "formation_energy_eV": {"rev-vdW-DF2": 1.79, "RPBE": 1.51, "BEEF-vdW": 1.65, "r²SCAN+rVV10": 1.66, "range": "0.28 eV, 17% of their mean size", "signs": "agree"}, "in_rev-vdW-DF2": {"move_off_the_site_Å": 1.93, "height_over_the_clean_face's_outermost_atoms_Å": -6.29, "nearest_neighbours_Å": {"Si": [2.31, 2.33, 2.35, 2.35], "Zr": [2.84, 2.84, 2.98, 2.99, 3.15]}, "bader_charge_e": -1.51, "largest_move_of_a_film_atom_Å": 0.42, "it_and_its_neighbours_Å": "Ru 0.00 0.00 -6.29; Si -0.01 0.00 -8.60; Si -1.91 -0.41 -5.03; Si -0.41 -2.24 -6.89; Si -1.33 1.84 -6.89; Zr 0.51 -1.83 -4.19; Zr -0.32 1.89 -4.19; Zr 2.27 -1.42 -7.61; Zr 1.44 2.26 -7.61; Zr -2.70 -0.58 -7.82"}}], "run_times": ["rev-vdW-DF2 single points on a crystal at several volumes in VASP, 3 runs (2 to 6 atoms): 370 to 877 s each on 16 vCPUs (AMD EPYC).", "RPBE single points on a crystal at several volumes in VASP, 3 runs (2 to 6 atoms): 23 to 248 s each on 16 vCPUs (AMD EPYC, Intel Xeon).", "BEEF-vdW single points on a crystal at several volumes in VASP, 3 runs (2 to 6 atoms): 384 to 932 s each on 16 vCPUs (AMD EPYC, Intel Xeon).", "r²SCAN+rVV10 single points on a crystal at several volumes in VASP, 3 runs (2 to 6 atoms): 132 to 2,069 s each on 16 vCPUs (AMD EPYC).", "a search with the learned potential PET-MAD, 5 runs (48 atoms): 25 to 76 s each on 16 vCPUs (AMD EPYC, Intel Xeon).", "rev-vdW-DF2 relaxation of a slab in VASP, with the learned potential PET-MAD choosing the steps, 8 runs (48 atoms): 374 to 1,832 s each on 16 vCPUs (AMD EPYC).", "rev-vdW-DF2 single point on a slab in VASP, with Bader's charges by critic2, 6 runs (48 atoms): 329 to 585 s each on 16 vCPUs (AMD EPYC, Intel Xeon).", "RPBE, BEEF-vdW and r²SCAN+rVV10 single points on a slab in VASP, 5 runs (48 atoms): 1,363 to 2,650 s each on 16 vCPUs (AMD EPYC, Intel Xeon).", "rev-vdW-DF2 test for spin in VASP, 5 runs (48 atoms): 876 to 1,223 s each on 16 vCPUs (AMD EPYC, Intel Xeon)."]}